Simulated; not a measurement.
{"formula": "Gd3CdAlS7", "space_group": "P6_3", "property": "Mössbauer parameters", "of": {"nucleus": "155Gd"}, "method": {"name": "r²SCAN", "program": "dft", "known_error": "In our tests its isomer shifts missed 17 measured ones by 0.02 mm/s on average, of a range of 0.7."}, "notes": ["The parameters are for atoms at rest. Velocities are for the γ ray of 86.5 keV. The coupling is eQVzz, for the ground level's tabulated quadrupole moment Q of +1270 mb (Stone, IAEA, INDC(NDS)-0833, 2021).", "The isomer shift is against a source in SmPd₃, from the density at the nucleus by a straight line that is fitted to the measured shifts of 17 sites. Thirteen of those sites are in closely related silicides, and none is in an oxide. In our tests on three metals, Vzz was 0.4 to 1.6 times the measured one.", "Spin–orbit coupling is left out, which can move the gradients at and beside Gd. In our tests it moved some heavy elements' by next to nothing, and Bi's in Bi₂Se₃ by over half.", "The gradients are those of the magnetic state, whose order, uneven filling of the orbitals or slight distortion can give a site a gradient or an asymmetry that the structure's symmetry forbids.", "The remaining notes are on the crystal's structure and ground state.", "The gap in r²SCAN is typically 20 to 30% too narrow, by our tests.", "r²SCAN can choose the wrong magnetic order, or give one to a crystal that really has none."], "caution": "The crystal's structure or ground state is in some doubt; see the notes after the results.", "structure": {"cell": {"a": 9.806, "c": 6.263}, "sites": [["Gd", "6c", 0.1525, 0.3818, 0], ["Cd", "2a", 0, 0, 0.316], ["Al", "2b", "1/3", "2/3", 0.4234], ["S", "2b", "1/3", "2/3", 0.7835], ["S", "6c", 0.0957, 0.5734, 0.2683], ["S", "6c", 0.1104, 0.2556, 0.5837]], "relaxed_in": "r²SCAN", "starting_structure": "a calculated one from the Materials Project"}, "values": {"sites": {"Gd": {"isomer_shift_mm_per_s": 0.58, "quadrupole_coupling_mm_per_s": -4.47, "Vzz_1e21_V_per_m2": -10.2, "asymmetry": 0.06, "Vzz_axis": "at 45° to its shortest bond (to S)"}}}, "ground_state": {"method": "r²SCAN", "program": "dft", "energy_above_hull_meV_per_atom": 46, "magnetic_order": "antiferromagnetic", "kind_of_order_is_decided_in_this_method": false}, "notes_on_the_results": {"notes": ["No hyperfine field is given, since in our tests at Eu and Gd its contact part was 3 to 8 times the whole measured field.", "The remaining notes are on the crystal's structure and ground state.", "The magnetic order is undecided, since the lowest states are too close to rank with confidence."]}, "run_times": {"this_property": ["r²SCAN single point with electric field gradients (24 atoms, 96 k-points, spin-polarised): 2.2 min on 16 vCPUs (AMD EPYC)."]}}